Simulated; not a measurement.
{"material": "Nb5Ge3B", "space_group": "P6_3/mcm (193)", "method": "Plane-wave PAW DFT in our DFT code, on a perfect, fully ordered crystal, which may really be disordered, or stable only at another pressure or temperature. The main method, r²SCAN, relaxed it at 0 K within its space group, and searched its primitive cell for a lower electronic or magnetic state. Its Fermi surface is in r²SCAN, PBEsol, LAK (the meta-GGA of Lebeda, Aschebrock and Kümmel), HSE06 and r²SCAN with spin–orbit coupling, all from that structure and any moments, with no further search. Spin–orbit coupling is left out unless it's named. The interpolated bands were cut into sheets at a row of energies, for a thermal mean at 295 K, and Chambers's formula was summed over the electrons' semiclassical orbits on them, without magnetic breakdown. Except in any section on phonons, the scattering isn't calculated. Every state is assumed to have either the same mean free path λ or the same relaxation time, whose size then cancels from the weak-field Hall coefficient. In r²SCAN, PBEsol, LAK, HSE06 and r²SCAN with spin–orbit coupling the sheets are the program's coarser ones, since the run with the usual ones failed. The Hall tensors for assumed scattering in r²SCAN, PBEsol, LAK, HSE06 and r²SCAN with spin–orbit coupling, at 295 K, and any bands' parts of them, come instead from further runs, in which our own code summed the weak-field limit of Chambers's formula over the sheets' triangles, with no orbits. Those sheets were cut at the usual accuracy.", "definitions": "The Hall tensor R is that of E = (R B) × J, and is negative for electrons. Its mean is a third of its trace. The Hall density is 1/|eR|, from that mean, and counts the carriers only for a single round pocket. ρλ is the resistivity times an equal path, and its mean is that of the mean conductivity. The Hall mobility is the size of the mean R over the mean resistivity, so in an anisotropic metal it mixes directions. It's left out where the anisotropy is extreme, or puts it above the mobility for every choice of axes. The ballistic conductance is per area of the named plane. x lies along a, y in the plane of a and b, and z at right angles to both.", "tests": "Our tests, as shares of a Hall tensor's largest component (or of 0.5e-10 m³/C, if that is more), for assumed scattering: in the main method, finer meshes and sheets moved about 4,000 metals' tensors at 0 K by a median 0.3%, about one in 100 by over 10%, and the worst by 56%. Our own sum over the triangles stands in for the orbits where the usual sheets failed, where ρλ differs over tenfold between directions, or where the tensors at 0 and 295 K lie very far apart. In PBEsol, VASP with BoltzTraP2 repeated 131 cells of up to 8 atoms within a median 2.5% for equal paths and 5% for equal times, though a tenth were over about 20% off, and the worst 73%. The finer settings moved the mean transverse magnetoresistance at 100 T nm by a median 0.3% of itself and up to 20%, where it's over 0.001%. HSE06's k-mesh is twice as coarse as the others', and neither it nor the phonons' meshes were tested.", "lab_check": "Our Hall coefficients missed their lab check, which was fixed beforehand for equal paths. In 15 nonmagnetic compounds at room temperature, two of them silicides and none an aluminide, the main method's differed from the measured ones by a median 59%, with one sign wrong, and 5 of 14 elements' signs were wrong too. For equal times the compounds' differed by 57%, with no sign wrong. With the phonons' own scattering they differed by 39%, with no sign wrong, in the 14 that gave a value. Most of the measurements are of films or were read off figures, and three doubtful ones were left out. Other studies of three of our worst misses, which we looked for only afterwards, differ from those used by up to tenfold and lie nearer to ours, so these figures may overstate our errors up to twofold.", "doubts": ["Some of these results are doubtful; see the notes after them."], "with_the_phonons'_scattering": "Its phonons weren't calculated, so its stability is unchecked too.", "Hall_coefficient_at_295_K_for_assumed_scattering_1e-10_m3_C": {"r²SCAN": {"equal_mean_free_paths": {"field along a": -1.27, "field along c": 1.87, "mean": -0.222}, "equal_relaxation_times": {"field along a": -5.15, "field along c": -0.995, "mean": -3.76}}, "PBEsol": {"equal_mean_free_paths": {"field along a": -1.37, "field along c": 1.97, "mean": -0.26}, "equal_relaxation_times": {"field along a": -5.3, "field along c": -0.862, "mean": -3.82}}, "LAK": {"equal_mean_free_paths": {"field along a": -1.37, "field along c": 1.72, "mean": -0.337}, "equal_relaxation_times": {"field along a": -5.37, "field along c": -0.817, "mean": -3.85}}, "HSE06": {"equal_mean_free_paths": {"field along a": -1.15, "field along c": 2.57, "mean": 0.089}, "equal_relaxation_times": {"field along a": -5.12, "field along c": -0.924, "mean": -3.72}}, "r²SCAN with spin–orbit coupling": {"equal_mean_free_paths": {"field along a": -1.49, "field along c": 1.91, "mean": -0.358}, "equal_relaxation_times": {"field along a": -5.69, "field along c": -0.715, "mean": -4.03}}}, "its_mean_for_equal_paths": {"sign": "The methods disagree on its sign.", "range_across_methods_1e-10_m3_C": 0.447, "as_percent_of_their_mean_size": 180.0, "equal_times_give_the_opposite_sign_in": ["HSE06"]}, "from_that_mean": {"r²SCAN": {"sign": "as of electrons", "Hall_density_1e22_per_cm3": 28.1, "Hall_density_per_atom": 4.32, "Hall_mobility_for_each_nm_of_path_cm2_V_s": 0.139}, "PBEsol": {"sign": "as of electrons", "Hall_density_1e22_per_cm3": 24.0, "Hall_density_per_atom": 3.69, "Hall_mobility_for_each_nm_of_path_cm2_V_s": 0.163}, "LAK": {"sign": "as of electrons", "Hall_density_1e22_per_cm3": 18.5, "Hall_density_per_atom": 2.84, "Hall_mobility_for_each_nm_of_path_cm2_V_s": 0.21}, "r²SCAN with spin–orbit coupling": {"sign": "as of electrons", "Hall_density_1e22_per_cm3": 17.5, "Hall_density_per_atom": 2.68, "Hall_mobility_for_each_nm_of_path_cm2_V_s": 0.214}}, "by_band_in_r²SCAN_for_equal_paths": {"about": "The bands near the Fermi level, upwards in energy, but for those with next to no part. Two that a screw axis sticks together on a face of the zone count as one.", "bands": [{"percent_of_the_conductivity": 48.8, "part_of_the_mean_Hall_coefficient_1e-10_m3_C": 5.49}, {"percent_of_the_conductivity": 50.3, "part_of_the_mean_Hall_coefficient_1e-10_m3_C": -5.33}, {"percent_of_the_conductivity": 0.9, "part_of_the_mean_Hall_coefficient_1e-10_m3_C": -0.385}]}, "magnetoresistance": {"about": "The rise of the resistivity in a field, in % and to no finer than 0.001, for equal paths. It depends only on the field times the path. A mean is over fields and currents along x, y and z. These values have no lab check.", "transverse_mean": {"r²SCAN": {"100 T nm": 4.5, "1000 T nm": 87.0}, "PBEsol": {"100 T nm": 4.6, "1000 T nm": 88.0}, "LAK": {"100 T nm": 4.4, "1000 T nm": 86.0}, "HSE06": {"100 T nm": 4.5, "1000 T nm": 89.0}, "r²SCAN with spin–orbit coupling": {"100 T nm": 4.1, "1000 T nm": 86.0}}, "longitudinal_mean": {"r²SCAN": {"100 T nm": 2.2, "1000 T nm": 29.0}, "PBEsol": {"100 T nm": 2.3, "1000 T nm": 29.0}, "LAK": {"100 T nm": 2.2, "1000 T nm": 29.0}, "HSE06": {"100 T nm": 2.2, "1000 T nm": 30.0}, "r²SCAN with spin–orbit coupling": {"100 T nm": 1.7, "1000 T nm": 24.0}}, "in_r²SCAN_at_100_T_nm": {"field along x": {"current along x": 2.5, "current along y": 4.6, "current along z": 4.6}, "field along y": {"current along x": 4.6, "current along y": 2.5, "current along z": 4.6}, "field along z": {"current along x": 4.2, "current along y": 4.2, "current along z": 1.6}}}, "Fermi_surface": {"r²SCAN": {"rho_lambda_1e-16_ohm_m2": {"along a": 18.0, "along c": 13.2, "mean": 16.0}, "mean_speed_1e5_m_s": 4.08, "ballistic_conductance_1e15_S_m2": {"(0001)": 0.542, "(10-10)": 0.435, "(11-20)": 0.437, "(10-11)": 0.49}}, "PBEsol": {"rho_lambda_1e-16_ohm_m2": {"along a": 17.8, "along c": 13.1, "mean": 15.9}, "mean_speed_1e5_m_s": 3.8, "ballistic_conductance_1e15_S_m2": {"(0001)": 0.544, "(10-10)": 0.438, "(11-20)": 0.44, "(10-11)": 0.494}}, "LAK": {"rho_lambda_1e-16_ohm_m2": {"along a": 18.1, "along c": 13.1, "mean": 16.1}, "mean_speed_1e5_m_s": 4.19, "ballistic_conductance_1e15_S_m2": {"(0001)": 0.542, "(10-10)": 0.431, "(11-20)": 0.434, "(10-11)": 0.49}}, "HSE06": {"rho_lambda_1e-16_ohm_m2": {"along a": 18.4, "along c": 13.7, "mean": 16.5}, "mean_speed_1e5_m_s": 4.73, "ballistic_conductance_1e15_S_m2": {"(0001)": 0.521, "(10-10)": 0.422, "(11-20)": 0.428, "(10-11)": 0.474}}, "r²SCAN with spin–orbit coupling": {"rho_lambda_1e-16_ohm_m2": {"along a": 18.6, "along c": 13.9, "mean": 16.7}, "mean_speed_1e5_m_s": 3.92, "ballistic_conductance_1e15_S_m2": {"(0001)": 0.512, "(10-10)": 0.418, "(11-20)": 0.42, "(10-11)": 0.468}}}, "at_0_K": {"Hall_coefficient_1e-10_m3_C": {"r²SCAN": {"equal_mean_free_paths": {"field along a": 0.154, "field along c": 5.91, "mean": 2.07}, "equal_relaxation_times": {"field along a": -4.37, "field along c": 0.059, "mean": -2.9}}}, "largest_change_of_a_component_with_finer_meshes_and_sheets_in_r²SCAN": {"equal_mean_free_paths": {"1e-10_m3_C": 0.011, "percent_of_the_largest_component": 0.2}, "equal_relaxation_times": {"1e-10_m3_C": 0.009, "percent_of_the_largest_component": 0.2}}}, "copper_calculated_likewise": {"Hall_coefficient_at_295_K_1e-10_m3_C": {"with_the_phonons'_scattering": {"r²SCAN": -0.399, "PBEsol": -0.389, "RPBE": -0.477}, "equal_mean_free_paths": {"r²SCAN": -0.357, "PBEsol": -0.358, "LAK": -0.35, "HSE06": -0.375}, "equal_relaxation_times": {"r²SCAN": -0.452, "PBEsol": -0.453, "LAK": -0.444, "HSE06": -0.472}}, "transverse_magnetoresistance_at_100_T_nm_percent": {"r²SCAN": 0.027, "PBEsol": 0.027, "LAK": 0.027, "HSE06": 0.028}}, "structure_in_r²SCAN": {"conventional_cell": {"lengths_A": [7.7423, 7.7423, 5.326], "angles_deg": [90.0, 90.0, 120.0]}, "primitive_vectors_A": [[7.7423, 0.0, 0.0], [-3.8712, 6.7051, 0.0], [0.0, 0.0, 5.326]], "fractional_sites": [["Nb", 0.3333, 0.6667, 0.0], ["Nb", 0.6667, 0.3333, 0.5], ["Nb", 0.6667, 0.3333, 0.0], ["Nb", 0.3333, 0.6667, 0.5], ["Nb", 0.2443, 0.0, 0.25], ["Nb", 0.0, 0.2443, 0.25], ["Nb", 0.7557, 0.7557, 0.25], ["Nb", 0.7557, 0.0, 0.75], ["Nb", 0.0, 0.7557, 0.75], ["Nb", 0.2443, 0.2443, 0.75], ["Ge", 0.5994, 0.0, 0.25], ["Ge", 0.0, 0.5994, 0.25], ["Ge", 0.4006, 0.4006, 0.25], ["Ge", 0.4006, 0.0, 0.75], ["Ge", 0.0, 0.4006, 0.75], ["Ge", 0.5994, 0.5994, 0.75], ["B", 0.0, 0.0, 0.0], ["B", 0.0, 0.0, 0.5]]}, "notes_on_the_results": {"doubts": ["In HSE06 the program warned of a possible lower state, with a gap or unpaired spins, though true metals can get that warning too. None was searched for.", "For a field along at least one axis, the Hall coefficient's sign depends on the scattering.", "In r²SCAN its bands' parts of the mean Hall coefficient for equal paths nearly cancel, so unequal scattering could change even its sign."]}, "run_times": ["r²SCAN relaxation of the crystal, with a search for lower electronic states, in our DFT code (18 atoms): 94 s on 32 vCPUs (AMD EPYC).", "r²SCAN Fermi sheets at 295 K, with their orbits in a magnetic field, in our DFT code, in which at least one calculation stopped for want of memory: 117 s on 16 vCPUs (AMD EPYC).", "r²SCAN Fermi sheets at 295 K, with their orbits in a magnetic field, in our DFT code (18 atoms): 161 s on 16 vCPUs (Intel Xeon).", "r²SCAN Fermi sheets at 0 K, with their orbits in a magnetic field, in our DFT code, 2 runs (18 atoms): 69 to 79 s each on 16 vCPUs (AMD EPYC, AMD EPYC 9755).", "PBEsol Fermi sheets at 295 K, with their orbits in a magnetic field, in our DFT code, in which at least one calculation stopped for want of memory: 111 s on 16 vCPUs (Intel Xeon).", "PBEsol Fermi sheets at 295 K, with their orbits in a magnetic field, in our DFT code (18 atoms): 57 s on 16 vCPUs (AMD EPYC 9R45).", "LAK Fermi sheets at 295 K, with their orbits in a magnetic field, in our DFT code, in which at least one calculation stopped for want of memory: 364 s on 16 vCPUs (Intel Xeon).", "LAK Fermi sheets at 295 K, with their orbits in a magnetic field, in our DFT code (18 atoms): 159 s on 16 vCPUs (AMD EPYC 9755).", "HSE06 Fermi sheets at 295 K, with their orbits in a magnetic field, in our DFT code, in which at least one calculation stopped for want of memory: 445 s on 16 vCPUs (Intel Xeon).", "HSE06 Fermi sheets at 295 K, with their orbits in a magnetic field, in our DFT code (18 atoms): 74 s on 16 vCPUs (AMD EPYC 9R45).", "r²SCAN with spin–orbit coupling Fermi sheets at 295 K, with their orbits in a magnetic field, in our DFT code, in which at least one calculation stopped for want of memory: 808 s on 16 vCPUs (Intel Xeon).", "r²SCAN with spin–orbit coupling Fermi sheets at 295 K, with their orbits in a magnetic field, in our DFT code (18 atoms): 149 s on 16 vCPUs (AMD EPYC 9R45).", "r²SCAN Fermi sheets at 295 K, for the sum over their triangles, in our DFT code (18 atoms): 489 s on 16 vCPUs (AMD EPYC).", "PBEsol Fermi sheets at 295 K, for the sum over their triangles, in our DFT code (18 atoms): 799 s on 16 vCPUs (AMD EPYC).", "LAK Fermi sheets at 295 K, for the sum over their triangles, in our DFT code (18 atoms): 607 s on 16 vCPUs (AMD EPYC).", "HSE06 Fermi sheets at 295 K, for the sum over their triangles, in our DFT code (18 atoms): 2,063 s on 16 vCPUs (Intel Xeon).", "r²SCAN with spin–orbit coupling Fermi sheets at 295 K, for the sum over their triangles, in our DFT code, in which at least one calculation stopped for want of memory: 243 s on 16 vCPUs (AMD EPYC).", "r²SCAN with spin–orbit coupling Fermi sheets at 295 K, for the sum over their triangles, in our DFT code (18 atoms): 2,184 s on 32 vCPUs (Intel Xeon)."]}